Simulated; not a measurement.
{"formula": "PtBiSb", "space_group": "P2_13", "property": "electric field gradients and quadrupole couplings", "method": {"name": "r²SCAN", "program": "dft", "known_error": "These runs use's own PAW data, which differ from the ground state's."}, "notes": ["Spin–orbit coupling is left out, which can move the gradients at and beside Pt, Bi and Sb. In our tests it moved some heavy elements' by next to nothing, and Bi's in Bi₂Se₃ by over half.", "We haven't compared a gradient at Pt with measurement, so the known error doesn't cover it."], "caution": "Some of these results are doubtful; see the notes after them.", "structure": {"cell": {"a": 6.638}, "sites": [["Pt", "4a", 0.2597, 0.2597, 0.2597], ["Bi", "4a", 0.6224, 0.6224, 0.6224], ["Sb", "4a", 0.8759, 0.8759, 0.8759]], "relaxed_in": "r²SCAN", "starting_structure": "a calculated one from the Materials Project"}, "values": {"sites": {"Pt": {"Vzz_1e21_V_per_m2": -4.5, "asymmetry": 0.0}, "Bi": {"Vzz_1e21_V_per_m2": 13.3, "asymmetry": 0.0, "Vzz_axis": "along ⟨111⟩ (towards a neighbouring Sb)", "isotope": "209Bi", "quadrupole_coupling_size_MHz": 136, "highest_NQR_line_MHz": 22.6}, "Sb": {"Vzz_1e21_V_per_m2": 3.6, "asymmetry": 0.0, "isotope": "121Sb", "quadrupole_coupling_size_MHz": 47.3, "highest_NQR_line_MHz": 14.2}}}, "ground_state": {"method": "r²SCAN", "program": "dft", "energy_above_hull_meV_per_atom": 12, "magnetic_order": "none"}, "notes_on_the_results": {"notes": ["The gradients are for atoms at rest. Vzz is the tensor's principal value of largest size. A coupling is the size of eQVzz/h, for the isotope's tabulated quadrupole moment Q (Stone, IAEA, INDC(NDS)-0833, 2021, and for Bi arXiv:2503.19488).", "Among the atoms of Bi, Vzz lies along 4 different directions.", "By Löwdin's projections in the DFT code, Bi's p orbital along the axis of Vzz holds 0.95 electrons, and the two across it 1.10 each on average. These counts move charge from anions to cations, so they compare only between sites with like neighbours, and to about 0.03 electron. In our tests an imbalance of under 0.2 electron followed the gradient poorly.", "The gradient at Pt is what is left of large parts that cancel.", "At Pt and Sb, a coarser mesh of k-points may change the gradient by up to a quarter, or by 0.04 × 10²¹ V/m² where it is small."]}, "run_times": {"this_property": ["r²SCAN single point with electric field gradients (12 atoms, 686 k-points): 44 s on 4 vCPUs (Intel Xeon).", "r²SCAN single point with electric field gradients on a coarser k-mesh as a check (12 atoms, 432 k-points): 88 s on 4 vCPUs (Intel Xeon).", "r²SCAN single point (12 atoms, 432 k-points): 53 s on 4 vCPUs (AMD EPYC).", "Together these used 12 vCPU-minutes."]}}